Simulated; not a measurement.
{"formula": "NaBiO3", "space_group": "R-3", "property": "an insulator's quasiparticle gap, as photoemission measures it", "method": {"name": "G₀W₀, starting from the crystal as relaxed in r²SCAN", "program": "dft", "settings": {"start": "PBE"}, "as_run": ["G₀W₀ from PBE, by the DFT code, on the structure that r²SCAN relaxed in the DFT code, with the screening's full dependence on frequency and without spin–orbit coupling or phonons."], "by_quantity": ["band gap, least direct gap: G₀W₀ from PBE"], "in_general": "One step of many-body perturbation theory corrects a starting functional's band edges for screened exchange and correlation. Excitons, phonons and spin–orbit coupling, which usually lower absorption edges, are left out. Started from r²SCAN it averaged 0.1 eV above 24 simple solids' measured gaps, and started from HSE06 0.3, scattering by 0.2. From r²SCAN, shallow filled d levels left gaps too narrow, by 1.4 eV in CuCl and 0.5 in ZnO, probably partly because our basis is incomplete. The DFT code calculates the quasiparticle levels. Our own scripts extrapolate them in plane waves and k-points, interpolate the corrections onto the crystal's denser bands, and for heavy atoms may estimate spin–orbit coupling from its effect in r²SCAN.", "caveats": ["One step of GW depends on its start. From PBE it usually leaves gaps too narrow, most with shallow filled d levels, or where it more than doubles PBE's gap."]}, "notes": ["G₀W₀ from PBE, by the DFT code, on the structure that r²SCAN relaxed in the DFT code, with the screening's full dependence on frequency and without spin–orbit coupling or phonons."], "structure": {"cell": {"a": 5.586, "c": 15.893}, "sites": [["Na", "6c", 0, 0, 0.1388], ["Bi", "6c", 0, 0, 0.3433], ["O", "18f", 0.0169, 0.3869, 0.9254]], "relaxed_in": "r²SCAN", "starting_structure": "a measured one from the Crystallography Open Database"}, "values": {"band_gap_by_G₀W₀_from_PBE_in_eV": 2.77, "least_direct_gap_by_G₀W₀_from_PBE_in_eV": 2.93, "excess_of_the_least_direct_gap_over_the_band_gap_by_G₀W₀_from_PBE_in_eV": 0.16}, "notes_on_the_results": {"notes": ["Band gap by G₀W₀: 2.77 eV, indirect, from a point near k = (0.53, −0.39, 0.33) to Γ. The least direct gap is 2.93 eV, at Γ. Here k is in the reciprocal axes of the conventional cell.", "In PBE, G₀W₀'s two edge states lie 1.36 eV apart. With bare exact exchange in place of PBE's exchange and correlation they would lie 9.4 eV apart, so screening takes back 6.6 eV. The quasiparticles' weights Z are 0.69 at the top and 0.76 at the bottom.", "Convergence: 50 k-points, with the screening and the empty bands cut off at 100 eV, give an unconverged 2.59 eV. Extrapolating the mesh, from 16 and 50 points, changes that by +0.03 eV. Extrapolating the basis, by runs with harder PAW files and cutoffs of up to 260 eV on a coarser mesh, and by a remainder that is fitted to higher cutoffs in small cells, changes it by +0.14 eV. The numerical error is about ±0.06 eV, mostly from the basis.", "Spin–orbit coupling widens r²SCAN's gap by 0.03 eV."], "on_the_method": {"caveats": ["The numerical error is about ±0.06 eV, mostly from the basis."], "uncertainty_of_the_calculation": {"band gap": "0.06 eV"}}}, "run_times": {"this_calculation": ["G₀W₀@PBE quasiparticle energies with their ground state, 6 runs (10 atoms): from 26 s (4 k-points, 367 bands, 100 eV screening cutoff) to 8.2 min (50 k-points, 367 bands, 100 eV screening cutoff) on 4 vCPUs (Intel Xeon), summing to 18 min.", "r²SCAN single point with band energies, 2 runs (10 atoms, 4×4×4 k-mesh): 4 s (bands at 8 k-points) and 5 s (bands at 2 k-points) on 4 vCPUs (Intel Xeon).", "r²SCAN+SOC single point with band energies (10 atoms, 4×4×4 k-mesh, with a search for the band edges over many further k-points): 14 s on 16 vCPUs (AMD EPYC).", "Together these used 77 vCPU-minutes."]}}